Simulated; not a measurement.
{"formula": "Ra2In2O5", "space_group": "Ima2", "property": "refractive index and optical absorption", "method": {"name": "r²SCAN by independent particles, moved to HSE06's gap, without excitons, local fields, phonons or spin–orbit coupling", "program": "dft", "known_error": "In our tests on 54 crystals with direct gaps over 1.2 eV, it missed the refractive index measured below the gap by 3% on average, while Abbe numbers were about a quarter too high, and absorption near the edge was often only half the measured."}, "notes": ["The onsets share the error of HSE06's gap. In our tests on 31 oxides and halides of Zn, Cd, Ga, In, Ge, Sn or Sb, HSE06's gap was nearly always narrower than the measured one, by 0.55 eV on average.", "The remaining notes are on the crystal's structure and ground state.", "Nearly all the compounds of Ra from which the hull is built are copies of like elements' compounds, so a missing competing phase is likelier than usual.", "The gap of an oxide of Zn, Cd, In or tetravalent Sn in r²SCAN is often half the real one."], "structure": {"cell": {"a": 16.945, "b": 6.203, "c": 6.092}, "sites": [["Ra", "8c", 0.1112, 0.0101, 0], ["In", "4a", 0, 0, 0.4961], ["In", "4b", 0.25, 0.5599, 0.0163], ["O", "4b", 0.25, 0.6521, 0.3433], ["O", "8c", 0.0064, 0.7459, 0.2497], ["O", "8c", 0.1366, 0.0491, 0.4784]], "relaxed_in": "r²SCAN", "starting_structure": "a guess, made by putting other elements into another crystal's structure, with its cell estimated from like compounds, by learned potentials and a fit to DFT's volumes"}, "values": {"refractive_index_at_long_wavelengths": 2.04, "electronic_permittivity": 4.14, "refractive_index_at_589_nm": 2.15, "refractive_index_at_589_nm_by_polarisation": {"along a": 2.21, "along b": 2.12, "along c": 2.11}, "birefringence_at_long_wavelengths": 0.094, "birefringence_at_589_nm": 0.107, "abbe_number": null, "onset_of_direct_absorption_at_1_per_μm_eV": 2.46, "onset_above_band_gap_eV": 0.57, "onset_of_direct_absorption_at_10_per_μm_eV": 3.48, "direct_absorption_at_589_nm_per_μm": 0, "efficiency_of_an_ideal_solar_cell_0.5_μm_thick_by_direct_absorption_percent": 9.6}, "ground_state": {"method": "r²SCAN", "program": "dft", "energy_above_hull_meV_per_atom": 10, "magnetic_order": "none"}, "notes_on_the_results": {"notes": ["Every transition is moved up by 0.73 eV, which makes the least direct gap 1.89 eV, as in HSE06. That is also its band gap.", "The transition across r²SCAN's least direct gap, at Γ, is forbidden or nearly so: its Kane energy 2|p|²/m is under 0.01 eV. The first transition at that point whose mean Kane energy is 1 eV or more lies 0.54 eV higher.", "Direct absorption that is under 1 per μm, but can still matter in a thick piece, begins at the least direct gap of 1.89 eV.", "Some polarisation reaches 1 per μm at 2.44 eV, and at 2.63 eV all of them do, a spread of 0.19 eV. By axis, it is first reached at 2.63 eV along a, 2.44 eV along b and 2.45 eV along c.", "Up to 9 eV, the mean ε₂, smoothed by 0.1 eV, has peaks of 2.1 at 5.4 eV and 3.8 at 8.1 eV.", "The mean index rises by 0.1680 from 656 to 486 nm, for an Abbe number of 6.8, which doesn't count, since the crystal absorbs at or near those wavelengths.", "Sunlight (AM1.5G) offers 17.2 mA/cm² above the band gap of 1.89 eV, of which a film 500 nm thick on a mirror, with no reflection at its front, absorbs 6.7. With only the radiative loss of a perfect absorber with that gap, a film's efficiency would be 9.6%."]}, "run_times": {"this_property": ["HSE06 single point with band energies (18 atoms, 32 k-points, bands at 3 k-points): 45 s on 32 vCPUs (Intel Xeon).", "r²SCAN single point with independent-particle optics, 2 runs (18 atoms, 64 k-points): 78 s (1 k-point for the optics, 45 empty bands) and 21 min (84 empty bands, k·p interpolation between the k-points) on 4 vCPUs (Intel Xeon).", "Together these used 1.9 vCPU-hours."]}}